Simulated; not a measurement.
{"formula": "Na5AsS4Cl2", "space_group": "Amm2", "property": "relaxed structure and formation energy", "method": {"name": "r²SCAN+rVV10", "program": "dft"}, "notes": ["A learned potential took the relaxation's first steps, and DFT finished it. No distortion of lower symmetry was looked for, except any that an order of spins or orbitals brings, so the crystal may be unstable against one.", "The hull is built from a list of measured and predicted phases of these elements, in the same method. Most of those were relaxed by a learned potential and then loosely by DFT, which in a few left the potential's cell as it was.", "A label such as Na1 counts that element's sites, in the structure's order.", "Our list of phases has no other structure of this formula, so none was compared.", "The gap in r²SCAN+rVV10 is typically 20 to 30% too narrow, by our tests."], "values": {"formation_energy_eV_per_atom": -1.289, "energy_above_hull_meV_per_atom": 48, "cohesive_energy_eV_per_atom": 3.26, "band_gap_eV": 2.37, "gap_is_direct": false, "least_direct_gap_eV": 2.4, "density_g_per_cm3": 2.23, "volume_Å3_per_atom": 24.13, "magnetic_order": "none", "dimensions_of_bonding": 3, "is_polar": true, "nearest_neighbours_Å": {"As–S": 2.17, "Na–Cl": 2.61}, "neighbours": {"Na1": "2 Cl at 2.61 Å and 2 S at 2.71 Å [NaCl₂S₂ tetrahedron]", "Na2": "2 Cl at 2.68 and 2.85 Å, 4 S (3 at 2.78 to 2.93 and 1 at 3.55 Å) and 2 Na at 3.54 Å [NaCl₂S₄ octahedron, uneven bonds, angles 68 to 120°]", "As": "4 S (2 at 2.17 and 2 at 2.18 Å) [AsS₄ tetrahedron]", "S1": "1 As at 2.17 Å and 5 Na (1 at 2.71, 2 at 2.89 and 2 at 3.55 Å)", "S2": "1 As at 2.18 Å and 4 Na (2 at 2.78 and 2 at 2.93 Å)", "Cl": "5 Na (1 at 2.61, 2 at 2.68 and 2 at 2.85 Å)"}, "shortest_distances_of_other_pairs_Å": {"Na–As": 3.82}, "lowest_mixture_of_other_formulas": [{"formula": "Na3AsS4", "space_group": "P-42_1c", "share_of_atoms": 0.667, "formation_energy_eV_per_atom": -0.931, "structure_is_by_analogy": true}, {"formula": "NaCl", "space_group": "Fm-3m", "share_of_atoms": 0.333, "formation_energy_eV_per_atom": -2.147, "structure_is_from": "the Materials Project"}], "energy_above_that_mixture_meV_per_atom": 48}, "structure": {"cell": {"a": 8.071, "b": 10.726, "c": 6.689}, "sites": [["Na", "2a", 0, 0, 0], ["Na", "8f", 0.2543, 0.1957, 0.4852], ["As", "2b", 0.5, 0, 0.9718], ["S", "4c", 0.2826, 0, 0.78], ["S", "4e", 0.5, 0.1624, 0.1667], ["Cl", "4d", 0, 0.198, 0.2271]], "relaxed_in": "r²SCAN+rVV10", "before_relaxation": {"source": "a calculated one, made by putting other elements into a structure from the Materials Project or the Crystallography Open Database and relaxing it with the learned potential PET-OMat", "space_group": "Amm2", "cell": {"a": 8.139, "b": 11.174, "c": 6.769}, "sites": [["Na", "2a", 0, 0, 0], ["Na", "8f", 0.2557, 0.1942, 0.4829], ["As", "2b", 0.5, 0, 0.9595], ["S", "4c", 0.2817, 0, 0.7686], ["S", "4e", 0.5, 0.1585, 0.1533], ["Cl", "4d", 0, 0.1956, 0.2232]]}}, "notes_on_the_results": {"notes": ["Through its 2 S and 2 Cl, Na1 shares edges with 4 Na, and corners with 8 Na (Na–Cl/S–Na 108 to 112°) and 2 As. Through its 4 S and 2 Cl, Na2 shares faces with 2 Na, edges with 3 Na and 1 As, and corners with 10 Na (Na–S/Cl–Na 93 to 158°) and 2 As. Through its 4 S, As shares edges with 4 Na, and corners with 10 Na.", "The formation energy is relative to bcc Na, grey As, orthorhombic S₈ and Cl₂ molecules.", "No moments survive from a start with parallel spins.", "The band gap is indirect, from the zone-boundary point k = (0.5, 1, 0) to the zone-boundary point k = (0, 1, 0). The least direct gap lies at the zone-boundary point k = (0, 1, 0). Here k is in the reciprocal axes of the conventional cell."], "on_the_method": {"known_error": "On compounds with a large volume per atom in our tests, it missed measured formation enthalpies by 0.06 eV per atom and volumes by 1.7% on average. Its competing phases and elements may have used any of our builds. Put on one zero, their energies agreed within 0.13 meV per atom in nine of ten, but about one magnetic run in fifty ended in another state."}}, "run_times": {"relaxation_and_ground_state": ["The learned potential PET-MAD, first guess at the structure, which DFT may not use (12 atoms): 12 s on 4 vCPUs (Intel Xeon).", "r²SCAN+rVV10 single point, 2 runs (12 atoms): 18 s (45 k-points, spin-polarised) and 22 s (144 k-points) on 4 vCPUs (Intel Xeon).", "r²SCAN+rVV10 relaxation (12 atoms, 45 k-points, 5 steps): 11 s on 16 vCPUs (Intel Xeon).", "r²SCAN+rVV10 single point with band energies (12 atoms, 45 k-points, bands at 57 k-points): 10 s on 16 vCPUs (Intel Xeon).", "r²SCAN+rVV10 single point with band energies (12 atoms, 45 k-points, bands at 21 k-points): 14 s on 4 vCPUs (Intel Xeon).", "Together these used 10 vCPU-minutes."]}}